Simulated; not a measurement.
{"formula": "ScGa3N4", "space_group": "Cm", "property": "point defect", "of": {"defect": "Ga on Sc's site"}, "method": {"name": "DD-RSH-CAM supercell at one k-point, with the atoms relaxed from where r²SCAN left them after a search in PBEsol, and corrected for its size, with r²SCAN's changes of energy in a larger supercell of 144 atoms", "program": "VASP 6.6.1, with our DFT code for the band gap and the permittivities, and pydefect 0.10.1 for the correction", "known_error": "This sort of defect wasn't checked systematically, but donors' levels deeper than 0.1 eV were 0.4 eV from measured ones on average, and anion vacancies' 0.2 eV; those tests had no larger supercell and no relaxation in the hybrid."}, "notes": ["Charges from +2 to −2 were calculated, in a supercell of 72 atoms whose images lie 9.8 Å apart. There, at one mean-value k-point, away from Γ, VASP relaxed 21 defect structures with PBEsol, and then, with r²SCAN, the best at each charge that the defect held. A relaxation stops, often at its first step in the second functional, once it is predicted to gain under 4 meV more in the first or 8 meV in the second, and that gain is counted. One that runs out of steps may have up to 50 meV left. The size correction (after Kumagai and Oba) uses a static permittivity of 10.5 to 11.8 by axis.", "VASP then relaxed the perfect cell and three of the defect's structures in DD-RSH-CAM, on the same lattice. The perfect cell's atoms moved by up to 0.01 Å, which gained 0.02 eV, and the defect's structures were given the same moves beforehand. The valence-band top is the perfect cell's highest level, moved by r²SCAN's step from its k-point to the true top, and the gap of 3.7 eV is DD-RSH-CAM's by our DFT code. DD-RSH-CAM's share of exact exchange falls from 100% at short range to 17% at long range, which is the inverse of the crystal's electronic permittivity, and is half way between at 0.3 Å.", "An electron that might trap itself beside it wasn't sought. Only the nearest neighbours are listed, so longer bonds may be left out.", "The remaining notes are on the crystal's structure and ground state.", "The gap in r²SCAN is typically 20 to 30% too narrow, by our tests."], "values": {"host_band_gap_eV": 3.74, "stable_charges": [1, 0], "transition_levels": [{"charges": "+1/0", "above_valence_band_eV": 0.3, "below_conduction_band_eV": 3.45}], "capture_of_a_carrier": {"charge_before": 1, "captures": "electron", "zero_phonon_line_eV": 3.45, "relaxation_energy_eV": 0.74, "mean_phonon_energy_meV": 63, "huang_rhys_factor": 11.7, "classical_barrier_to_nonradiative_capture_eV": 2.5, "emission_peak_if_radiative_eV": 2.71, "emission_width_at_300_K_eV": 0.55}}, "structure": {"cell": {"a": 11.922, "b": 3.263, "c": 5.664, "beta": 118.33}, "sites": [["Sc", "2a", 0, 0, 0], ["Ga", "2a", 0.2433, 0, 0.9038], ["Ga", "2a", 0.4974, 0, 0.4916], ["Ga", "2a", 0.7493, 0, 0.4161], ["N", "2a", 0.057, 0, 0.7067], ["N", "2a", 0.3067, 0, 0.3015], ["N", "2a", 0.5645, 0, 0.242], ["N", "2a", 0.8014, 0, 0.8011]], "relaxed_in": "r²SCAN", "starting_structure": "an ordered model of a disordered alloy, made by putting other elements into a structure from the Materials Project or the Crystallography Open Database and relaxing it with the learned potential PET-OMat"}, "ground_state": {"method": "r²SCAN", "program": "our DFT code", "energy_above_hull_meV_per_atom": 135, "magnetic_order": "none"}, "notes_on_the_results": {"notes": ["With r²SCAN, VASP also relaxed the states that are stable or nearly so in a larger supercell, of 144 atoms whose images lie 12.4 Å apart, and corrected them likewise. That changed their energies by −0.04 eV at +1 and −0.01 eV at 0. DD-RSH-CAM wasn't run in that cell, and its energies at those charges are given the same changes.", "As the Fermi level rises through the gap, the defect's charge goes from +1 to 0. (+1/0) lies 0.30 eV above the valence-band top and 3.45 eV below the conduction-band bottom. No negative state was found to be stable in the gap.", "Counting from the valence-band top, the study from r²SCAN's energies, in HSE06's gap of 3.4 eV, has (+1/0) at 0.14 eV. That puts (+1/0) 3.25 eV below HSE06's conduction-band bottom. That study's energy at a charge of +1 isn't plain r²SCAN's, whose self-interaction tends to spread a carrier. The trapped hole's energy is taken from its orbital, as calculated in the same structure without that carrier.", "At a charge of 0, it has 4 N at 1.93 to 1.97 Å, where Sc had 4 N at 2.03 to 2.08 Å. At a charge of +1, with one unpaired electron and 76% of the atoms' spin on two N, it has 4 N at 1.92 to 1.95 Å, where Sc had 4 N at 2.03 to 2.08 Å.", "At a charge of +2 it can rearrange, but the best such structure that was found misses being stable by 0.62 eV where it comes nearest: it has 4 N at 1.86 to 1.95 Å, where Sc had 4 N at 2.03 to 2.08 Å, and lies 0.4 Å off the site, and 2 N atoms have moved 0.8 Å off their sites.", "The defect's own relaxation in DD-RSH-CAM gained 0.02 eV at +2, 0.02 eV at +1 and 0.00 eV at 0.", "At a charge of +1 the defect can capture an electron from the conduction-band bottom, which frees 3.45 eV. The atoms then move, by 1.9 amu^½ Å in mass-weighted distance, and give 0.74 eV to phonons, so the emission peaks at 2.71 eV. Of that relaxation, 0.17 eV is the correction for the cell's size, mostly for the ions' polarisation beyond it. The motion and its forces are only those within the cell. By the forces that set off that motion, the phonons' mean energy is 63 meV, and so the Huang–Rhys factor is 12. That makes the band 0.51 eV wide at half its height in the cold, and 0.55 eV at 300 K. The two states' parabolas cross 2.5 eV up, which is the classical barrier to capture without light. Any error in DD-RSH-CAM's gap passes into these energies. Stiff modes rule the phonons' mean energy, so the Huang–Rhys factor is a lower bound. This hybrid's light wasn't checked against measurement."]}, "run_times": {"this_property": ["Our DFT code, r²SCAN DFPT permittivity and Born charges with their ground state (8 atoms, 160 k-points, further k-points of its own for the field's response): 51 s on 4 vCPUs (Intel Xeon 6975P-C).", "Our DFT code, RPA@r²SCAN dielectric matrix at one q-point with its ground state (8 atoms, 6 k-points, 870 empty bands, 150 eV screening cutoff): 11 s on 4 vCPUs (AMD EPYC).", "Our DFT code, DD-RSH-CAM single point (8 atoms, 108 k-points): 21 s on 16 vCPUs (AMD EPYC).", "Our DFT code, DD-RSH-CAM's screened stand-in single point with band energies (8 atoms, 108 k-points, bands at 4 k-points): 59 s on 16 vCPUs (AMD EPYC).", "Our DFT code, r²SCAN single point (8 atoms, 96 k-points): 5 s on 4 vCPUs (Intel Xeon 6975P-C).", "Our DFT code, HSE06 single point with band energies (8 atoms, 108 k-points, bands at 4 k-points): 42 s on 16 vCPUs (AMD EPYC).", "Our DFT code, r²SCAN single point with band energies (8 atoms, 225 k-points, bands at 4 k-points): 8 s on 4 vCPUs (AMD EPYC 9R45).", "Our DFT code, r²SCAN DFPT Γ-point phonons, permittivity and Born charges with their ground state (8 atoms, 160 k-points, further k-points of its own for the field's response): 17 s on 16 vCPUs (AMD EPYC).", "pydefect, finite-size charge corrections, 28 runs: 2 to 4 s each on 4 vCPUs, summing to 70 s.", "Its runs, timed or not, include those on the perfect crystal, and the semilocal search for the defect's structures."]}}